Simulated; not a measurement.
{"formula": "Tl2GeAs2Te6", "space_group": "P-3", "property": "optical response and colour of a metal", "method": {"name": "r²SCAN+rVV10", "program": "dft", "known_error": "In our tests on 21 metals, its reflectance near 633 nm missed the measured one by 4 percentage points in the median, but by 19 to 28 in copper, TiN and AuAl₂, and in an earlier test by 38 in VN."}, "notes": ["The spectrum is that of independent particles, without local fields or spin–orbit coupling. The free electrons' damping isn't calculated, but taken as 0.1 eV. The transitions between bands are smeared by 0.1 eV, and their lifetimes, which would smooth peaks and dips, are left out.", "A reflectance is a flat surface's at normal incidence, and the colour is that of its mirror reflection in daylight. They and ε are means over polarisations. The film is free-standing and has that mean ε, and the sunlight is AM1.5G. The sphere is far smaller than the wavelength, and a value for a range is a mean over photon energy."], "caution": "Some of these results are doubtful; see the notes after them.", "values": {"unscreened_plasma_energy_of_free_electrons_eV": null, "polarisation_of_plasmon_and_onset": "none, as they are those of the mean ε", "lowest_plasmon_eV": null, "interband_onset_eV": null, "reflectance_percent": {"450 nm": 47, "550 nm": 41, "633 nm": 41, "650 nm": 41}, "permittivity_at_633_nm": {"ε1": 16, "ε2": 11}, "interband_ε2": {"0.5 eV": 24, "0.75 eV": 20, "1 eV": 9.5, "1.25 eV": 5.9, "1.5 eV": 5.6, "2 eV": 12, "3 eV": 18, "5 eV": 9.6}, "colour_CIELAB": {"L*": 71, "a*": 2, "b*": -5, "C*": 5}, "sunlight_absorbed_by_an_opaque_piece_percent": 59, "daylight_through_a_10_nm_film_percent": 30, "width_of_hyperbolic_range_eV": 0.0, "absorption_of_a_small_sphere_in_water_um2_per_um3": {"400 to 700 nm": 8.0, "700 to 1350 nm": 3.2}, "mean_interband_ε2_from_800_to_2500_nm": 13}, "structure": {"cell": {"a": 7.407, "c": 7.481}, "sites": [["Tl", "2d", "1/3", "2/3", 0.3889], ["Ge", "1a", 0, 0, 0], ["As", "2d", "1/3", "2/3", 0.9371], ["Te", "6g", 0.0896, 0.323, 0.7604]], "relaxed_in": "r²SCAN+rVV10", "starting_structure": "a guess, made by putting other elements into a structure that a learned potential had relaxed, and scaling its cell"}, "ground_state": {"method": "r²SCAN+rVV10", "program": "dft", "energy_above_hull_meV_per_atom": 77, "magnetic_order": "none"}, "notes_on_the_results": {"notes": ["In this method it is a semimetal, whose few free carriers depend on how the Fermi level is smeared. Their plasma energy comes out about 0.3 eV, which is too rough to count as a value, and the plasmon gets none either.", "Up to 8 eV, the mean ε₂ of the transitions between bands has local peaks of 24 at 0.6 eV and 19 at 3.0 eV. It is already over 1 at 0.3 eV, the lowest energy that is looked at, so no onset is given.", "At 633 nm, depending on the polarisation, it reflects 43% across c and 38% along c, a contrast of 5 points.", "Between 0.5 and 5 eV, a small sphere of it in water absorbs with its most prominent peak at 0.96 eV, where its cross-section for each volume is 4.5 μm² per μm³ and ε is 5.9 + 15i for the polarisation that absorbs most. By 5 eV that cross-section has risen further, to 56. The sphere's plasmon needs ε₁ near −3.5 and a small ε₂.", "From 3.46 eV to 4.83 eV, ε₁ is negative for one polarisation and positive for another. But to count as hyperbolic it has to be larger in size than ε₂ in both, and no such range is 0.05 eV wide. Within that stretch it comes nearest at 3.88 eV, where ε is −3.5 + 13i across c and 3.4 + 13i along c.", "The remaining notes are on the crystal's structure and ground state.", "The ground state's bands, in r²SCAN+rVV10, touch or overlap only slightly, and that functional can close a real gap."]}, "run_times": {"this_property": ["r²SCAN+rVV10 single point with independent-particle optics (11 atoms, 5×5×5 k-mesh, 178 bands, k·p interpolation between the k-points): 2.6 min on 4 vCPUs (Intel Xeon)."]}}